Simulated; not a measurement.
{"material": "amorphous SiO₂/largely crystalline HfO₂ with an oxide layer of P, at 3.6×10¹⁴ cations/cm²", "family": "thinner and thicker dipole layers between amorphous silica and largely crystalline hafnia", "design": {"dopant": "P", "codopant": null, "share": 50, "cations": 4}, "added_cations_1e14_per_cm2": {"P": 3.63}, "method": "Learned potentials made this structure. NEP89 quenched the two films, and PET-MAD relaxed them, and then, with every mass set to 25 u, melted the middle of the stack at 5000 K, held it at 3200 K for 4.5 ps, cooled it to 1400 K in 9 ps and then to 100 K, and relaxed it. r²SCAN at 500 eV (PAW, Γ point, dipole correction) then relaxed it for up to 12 steps, towards 0.12 eV/Å. Atoms tagged 0 stayed where the potentials put them, and those tagged 2 moved as one body. The undoped stacks' and crystalline oxides' values were calculated beforehand in the DFT code, with the same PAW files. A threshold shift is the vacuum step of a blank, which is the same stack with a layer of HfO₂, less this stack's. In trials with P alone, at eight cations a cell, no chain of bonds joined the silica to the hafnia in 3 of 16 cells. The shift of such a cell is that of two separate faces with the oxide between them, and not of a bonded gate stack. The blank's layer has as many cations as this one. What HSE06 adds to the blank is taken from a blank with eight. No cell was tested for whether bonds still join the silica to the hafnia.", "check_against_measurements": "At this dose the method failed its check. With La, Al and Y, mean shifts from the blank were 0.165 V off, where predicting no shift gives 0.166, though the three came out in the measured order. From the stack with no layer, which wasn't the check's zero, they were 0.05 V off. The measured values were interpolated or scaled from other doses, and the other elements and quantities are unchecked at this one. No measured shift was compared for P.", "limits": "There is no silicon channel, gate metal or fixed charge, and the layer was put at the interface by hand. The potentials have no explicit long-range electrostatics. PET-MAD's energies favour large dipoles more than r²SCAN's do, so it probably exaggerates differences between layers. The slab's free faces can set its gap. The melt's height is fixed by an assumed volume for each oxide, which the added thickness mostly repeats.", "note": "This is one small glass. Its step scatters from glass to glass by 0.6 to 1.2 V, depending on the layer, so only the mean of many is a prediction. A state's shares are as the DFT code divides it among the atoms, and another division would give other shares.", "zero_of_the_shifts": "The blank only adds HfO₂ to HfO₂, which should shift nothing, yet its vacuum step lies 0.21 ± 0.05 V from that of the stack with no layer, for an unknown cause. So the zero of these shifts is unsure by about that much, and those from the blank were mostly more negative than the measured ones.", "threshold_shift_of_all_cells_V": {"mean": -0.43, "standard_error": 0.091, "cells": 123, "mean_from_the_stack_with_no_layer": -0.207}, "r2SCAN": {"vacuum_step_hafnia_less_silica_eV": -1.284, "slab_gap_eV": 3.708, "highest_filled_state_shares": {"O": 0.95, "Si": 0.0, "Hf": 0.05, "P": 0.0}, "lowest_empty_state_shares": {"O": 0.42, "Si": 0.0, "Hf": 0.58, "P": 0.0}, "threshold_shift_V": 0.362, "largest_force_left_eV_per_angstrom": 0.112, "dopants": {"P": {"effective_coordination_number": 3.98, "oxygen_bond_angstrom": 1.534, "share_of_its_oxygens_on_Si": 0.25, "share_of_its_oxygens_on_Hf": 0.75}}, "Si_O_Si_bridges": 41, "oxygens_on_one_Si": 14, "O_O_bonds": 0}, "structure_from_the_learned_potentials": {"cell_angstrom": [10.5, 10.5, 29.0], "elements": "O O Si Si Si O O O Si O O Si O O Si O Si O Si Si O O O O O Si O Si O O O O Si O Si Si O O Si O O O O Si O O O O O O Si O O Si O O O O O O Si O Si O Si Si O O O Si Si O O O O O O O Hf O O Hf O Hf O Hf Hf O Hf O Hf Hf O O Hf O O O Hf O O O O O O Hf O O Hf O O Hf O O Hf O Hf O Hf O Hf Hf Hf O Hf O Hf O O O Hf O O O O O O O O O Hf O O Hf O O O P O O O O O O P O P P", "tags": "11100011100110011011101000011110000000100010011110101111001111101011100022111121112122111221121122212221122111211111211112212211121212112211111211111111111111", "positions_angstrom": [[6.577, 8.648, 9.815], [0.71, 10.075, 11.437], [1.383, 6.719, 11.352], [5.177, 0.056, 7.091], [10.236, 8.836, 7.476], [8.065, 0.122, 8.79], [6.037, 3.298, 13.099], [2.16, 1.698, 10.921], [8.07, 1.441, 11.444], [1.141, 4.42, 7.87], [4.697, 5.555, 5.91], [2.78, 5.682, 13.906], [9.388, 0.998, 10.619], [2.021, 5.082, 5.505], [1.091, 3.98, 6.304], [2.214, 8.076, 11.176], [5.842, 8.128, 13.048], [6.965, 6.523, 7.053], [9.941, 9.959, 10.468], [4.641, 3.954, 9.459], [1.201, 6.178, 9.826], [5.476, 10.496, 8.654], [8.199, 6.752, 9.546], [4.266, 1.364, 6.691], [8.49, 2.088, 7.061], [3.159, 6.142, 6.036], [2.283, 10.496, 5.72], [6.7, 10.227, 9.613], [2.221, 5.786, 12.413], [4.028, 4.616, 13.729], [3.212, 4.676, 9.516], [9.384, 10.019, 6.681], [2.674, 8.983, 6.234], [4.204, 9.258, 6.811], [2.622, 1.268, 6.704], [8.585, 3.684, 6.717], [8.774, 4.814, 7.898], [2.877, 6.382, 7.623], [3.077, 1.176, 9.676], [6.706, 0.15, 6.484], [2.934, 7.616, 5.352], [1.292, 8.655, 7.065], [2.913, 10.273, 12.641], [8.154, 0.487, 7.212], [1.854, 2.555, 6.125], [8.862, 8.948, 11.1], [4.251, 2.34, 9.434], [5.671, 9.614, 13.667], [5.478, 4.341, 10.794], [9.471, 7.399, 7.284], [6.719, 4.014, 11.764], [7.084, 4.106, 6.126], [7.1, 7.631, 12.115], [1.639, 0.711, 12.135], [6.777, 0.531, 11.007], [6.013, 7.044, 14.287], [10.009, 3.853, 5.871], [5.543, 4.683, 8.274], [4.587, 8.189, 11.967], [10.398, 6.733, 11.973], [7.733, 7.883, 10.64], [7.611, 5.186, 12.341], [3.369, 9.16, 11.5], [2.164, 1.002, 8.263], [9.544, 7.198, 16.441], [2.068, 5.464, 8.686], [0.929, 1.507, 13.31], [3.537, 10.161, 10.191], [7.672, 2.948, 11.027], [8.352, 6.4, 7.916], [6.032, 5.204, 6.8], [10.206, 9.215, 9.057], [9.357, 3.276, 22.004], [1.851, 10.137, 21.385], [9.856, 1.677, 20.062], [7.778, 4.798, 17.327], [7.942, 7.168, 16.822], [3.408, 8.174, 19.861], [3.294, 8.537, 21.833], [4.539, 2.307, 14.701], [7.529, 4.563, 20.04], [7.734, 6.259, 18.906], [9.936, 8.621, 23.648], [5.862, 3.606, 20.641], [1.882, 1.542, 23.31], [3.063, 1.5, 21.647], [4.887, 0.272, 15.056], [4.742, 5.598, 20.719], [3.682, 2.201, 18.402], [4.111, 3.319, 21.799], [8.669, 1.358, 21.799], [6.832, 0.552, 17.62], [9.083, 7.567, 19.29], [6.793, 4.693, 22.544], [5.839, 10.326, 20.832], [3.996, 5.633, 17.092], [9.748, 6.971, 21.762], [7.195, 7.684, 23.575], [5.919, 6.557, 22.623], [2.271, 7.561, 16.676], [9.862, 10.112, 21.508], [1.487, 3.493, 21.51], [1.963, 8.588, 23.463], [6.854, 1.891, 21.027], [4.714, 1.052, 17.155], [0.608, 6.863, 23.223], [1.705, 6.752, 21.525], [2.012, 1.64, 19.745], [4.112, 6.572, 19.039], [1.992, 3.448, 17.904], [1.874, 4.968, 23.533], [0.623, 0.028, 19.724], [8.564, 2.971, 15.753], [8.372, 1.372, 13.022], [6.007, 6.37, 16.165], [6.668, 0.057, 15.789], [8.702, 5.18, 21.764], [4.863, 3.64, 18.912], [0.503, 3.271, 19.459], [5.847, 4.413, 15.381], [0.417, 6.874, 19.665], [3.006, 5.113, 21.824], [0.494, 3.325, 23.204], [3.198, 9.581, 15.375], [8.364, 8.48, 22.17], [9.878, 1.36, 23.491], [9.299, 5.707, 13.227], [10.118, 4.968, 20.125], [6.462, 9.816, 19.071], [7.362, 10.274, 22.168], [9.734, 2.104, 14.193], [9.898, 5.151, 23.544], [0.917, 8.691, 19.356], [5.379, 8.328, 21.386], [7.421, 6.864, 21.129], [0.754, 0.234, 17.659], [3.924, 6.704, 22.885], [4.29, 10.461, 22.071], [9.763, 3.369, 17.875], [5.961, 6.794, 18.314], [2.01, 5.38, 17.031], [9.606, 6.629, 14.943], [4.499, 1.27, 19.999], [0.67, 10.21, 23.098], [9.99, 0.544, 15.536], [2.179, 5.743, 19.155], [9.969, 3.948, 13.514], [3.324, 8.102, 15.736], [0.063, 6.314, 17.453], [4.743, 8.003, 16.335], [3.256, 7.209, 14.408], [7.433, 2.432, 17.951], [8.828, 10.458, 17.732], [1.844, 5.097, 15.064], [10.047, 10.261, 16.824], [10.13, 8.745, 16.471], [5.116, 3.659, 14.285], [8.379, 3.389, 17.202]]}, "structure_after_r2SCAN": {"cell_angstrom": [10.5, 10.5, 29.0], "elements": "O O Si Si Si O O O Si O O Si O O Si O Si O Si Si O O O O O Si O Si O O O O Si O Si Si O O Si O O O O Si O O O O O O Si O O Si O O O O O O Si O Si O Si Si O O O Si Si O O O O O O O Hf O O Hf O Hf O Hf Hf O Hf O Hf Hf O O Hf O O O Hf O O O O O O Hf O O Hf O O Hf O O Hf O Hf O Hf O Hf Hf Hf O Hf O Hf O O O Hf O O O O O O O O O Hf O O Hf O O O P O O O O O O P O P P", "tags": "11100011100110011011101000011110000000100010011110101111001111101011100022111121112122111221121122212221122111211111211112212211121212112211111211111111111111", "positions_angstrom": [[6.597, 8.623, 9.774], [0.707, 10.056, 11.447], [1.332, 6.686, 11.307], [5.177, 0.056, 7.091], [10.236, 8.836, 7.476], [8.065, 0.122, 8.79], [6.029, 3.172, 13.016], [2.172, 1.671, 10.934], [8.066, 1.422, 11.384], [1.141, 4.42, 7.87], [4.697, 5.555, 5.91], [2.708, 5.495, 13.768], [9.405, 0.988, 10.593], [2.021, 5.082, 5.505], [1.091, 3.98, 6.304], [2.164, 8.045, 11.196], [5.783, 8.015, 12.957], [6.965, 6.523, 7.053], [9.943, 9.944, 10.472], [4.625, 3.946, 9.44], [1.16, 6.2, 9.77], [5.476, 10.496, 8.654], [8.214, 6.73, 9.541], [4.266, 1.364, 6.691], [8.49, 2.088, 7.061], [3.159, 6.142, 6.036], [2.283, 10.496, 5.72], [6.704, 10.202, 9.594], [2.14, 5.653, 12.286], [3.958, 4.444, 13.536], [3.199, 4.672, 9.516], [9.384, 10.019, 6.681], [2.674, 8.983, 6.234], [4.204, 9.258, 6.811], [2.622, 1.268, 6.704], [8.585, 3.684, 6.717], [8.774, 4.814, 7.898], [2.877, 6.382, 7.623], [3.071, 1.162, 9.673], [6.706, 0.15, 6.484], [2.934, 7.616, 5.352], [1.292, 8.655, 7.065], [2.946, 10.23, 12.613], [8.154, 0.487, 7.212], [1.854, 2.555, 6.125], [8.85, 8.942, 11.094], [4.237, 2.33, 9.417], [5.567, 9.498, 13.558], [5.45, 4.322, 10.778], [9.471, 7.399, 7.284], [6.697, 3.946, 11.709], [7.084, 4.106, 6.126], [7.088, 7.572, 12.072], [1.656, 0.674, 12.14], [6.775, 0.497, 10.989], [5.9, 6.915, 14.183], [10.009, 3.853, 5.871], [5.543, 4.683, 8.274], [4.563, 8.091, 11.838], [10.354, 6.719, 11.937], [7.741, 7.863, 10.62], [7.569, 5.122, 12.303], [3.352, 9.107, 11.449], [2.164, 1.002, 8.263], [9.385, 7.07, 16.36], [2.068, 5.464, 8.686], [0.967, 1.449, 13.342], [3.509, 10.126, 10.153], [7.657, 2.916, 10.929], [8.352, 6.4, 7.916], [6.032, 5.204, 6.8], [10.206, 9.215, 9.057], [9.175, 3.065, 21.887], [1.669, 9.926, 21.268], [9.664, 1.472, 19.956], [7.594, 4.662, 17.191], [7.783, 7.039, 16.729], [3.209, 7.922, 19.76], [3.111, 8.326, 21.716], [4.453, 2.15, 14.528], [7.339, 4.351, 19.91], [7.558, 6.077, 18.812], [9.753, 8.409, 23.531], [5.676, 3.402, 20.522], [1.7, 1.331, 23.193], [2.88, 1.289, 21.53], [4.704, 0.11, 14.923], [4.575, 5.388, 20.623], [3.468, 2.009, 18.281], [3.929, 3.108, 21.682], [8.486, 1.146, 21.682], [6.613, 0.37, 17.502], [8.916, 7.373, 19.198], [6.61, 4.482, 22.427], [5.655, 10.134, 20.72], [3.813, 5.453, 16.982], [9.566, 6.759, 21.646], [7.012, 7.472, 23.458], [5.737, 6.346, 22.506], [2.084, 7.358, 16.494], [9.68, 9.9, 21.391], [1.304, 3.281, 21.393], [1.78, 8.377, 23.346], [6.666, 1.678, 20.905], [4.506, 0.888, 17.014], [0.426, 6.652, 23.106], [1.523, 6.541, 21.408], [1.821, 1.444, 19.63], [3.952, 6.342, 18.93], [1.79, 3.256, 17.77], [1.692, 4.756, 23.416], [0.435, -0.174, 19.619], [8.445, 2.898, 15.592], [8.356, 1.351, 12.961], [5.877, 6.221, 16.057], [6.459, -0.171, 15.7], [8.519, 4.969, 21.648], [4.627, 3.459, 18.812], [0.303, 3.07, 19.33], [5.696, 4.269, 15.276], [0.26, 6.675, 19.55], [2.823, 4.902, 21.707], [0.311, 3.114, 23.087], [3.042, 9.38, 15.237], [8.182, 8.269, 22.053], [9.695, 1.149, 23.375], [9.275, 5.612, 13.14], [9.936, 4.769, 20.011], [6.277, 9.629, 18.961], [7.179, 10.062, 22.051], [9.718, 2.04, 14.127], [9.716, 4.94, 23.428], [0.729, 8.5, 19.226], [5.196, 8.117, 21.269], [7.239, 6.652, 21.008], [0.551, 0.093, 17.568], [3.741, 6.492, 22.768], [4.107, 10.25, 21.954], [9.533, 3.184, 17.781], [5.79, 6.606, 18.21], [1.84, 5.206, 16.894], [9.478, 6.493, 14.868], [4.307, 1.071, 19.872], [0.487, 9.999, 22.981], [9.829, 0.429, 15.434], [2.009, 5.538, 19.031], [9.98, 3.874, 13.432], [3.176, 7.905, 15.604], [-0.104, 6.163, 17.352], [4.575, 7.818, 16.245], [3.175, 7.016, 14.278], [7.186, 2.284, 17.708], [8.616, 10.319, 17.592], [1.788, 4.882, 14.928], [9.856, 10.132, 16.712], [9.956, 8.62, 16.36], [5.036, 3.506, 14.145], [8.183, 3.248, 17.047]]}, "run_times": ["melt and quench of 2 cells with the learned potential PET-MAD, 64 runs (158 atoms): 2,179 to 6,415 s each on 4 vCPUs (AMD EPYC, Intel Xeon).", "r²SCAN relaxation, 128 runs (158 atoms): 103 to 735 s each on 16 vCPUs (AMD EPYC, Intel Xeon).", "HSE06 single point, 4 runs (158 atoms): 361 to 470 s each on 16 vCPUs (AMD EPYC)."]}